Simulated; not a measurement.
{"formula": "Y2PdTe3", "space_group": "Pnma", "property": "spin–orbit splittings at the band edges", "method": {"name": "r²SCAN with spin–orbit coupling", "program": "dft", "known_error": "In our tests on 11 semiconductors with no atom heavier than tellurium, r²SCAN's split-off energies were typically 5% under the measured ones (in Carrier and Wei, arXiv:cond-mat/0403409), while its gaps are usually too narrow, and its spin splittings have had only one test against measurement (Sakano et al., arXiv:1205.3005)."}, "notes": ["The bands, and so the gap, were made self-consistent with spin–orbit coupling, with no atom moved.", "The crystal has an inversion, which with time reversal keeps every level twofold, so no band's spins are split.", "Coordinates of k are in the reciprocal axes of the conventional cell.", "The remaining notes are on the crystal's structure and ground state.", "Without spin–orbit coupling, a narrow gap in r²SCAN+rVV10 of a compound of Sb, Te, Hg or Tl can be too wide as well as too narrow."], "caution": "The crystal's structure or ground state is in some doubt; see the notes after the results.", "structure": {"cell": {"a": 12.385, "b": 4.303, "c": 11.941}, "sites": [["Y", "4c", 0.034, 0.25, 0.1882], ["Y", "4c", 0.2039, 0.25, 0.4843], ["Pd", "4c", 0.2934, 0.25, 0.7415], ["Te", "4c", 0.1142, 0.25, 0.9379], ["Te", "4c", 0.3074, 0.25, 0.1755], ["Te", "4c", 0.4574, 0.25, 0.8805]], "relaxed_in": "r²SCAN+rVV10", "starting_structure": "a calculated one from the Alexandria database"}, "values": {"r²SCAN_gap_without_the_coupling_eV": 0.4, "r²SCAN_gap_with_the_coupling_eV": 0.36, "valence_top_at": "Γ", "conduction_bottom_at": "near k = (0, 0, 0.37)", "valence_spin_splitting_meV": 0, "valence_spin_splitting_coefficient_α_eV_Å": 0, "conduction_spin_splitting_meV": 0, "conduction_spin_splitting_coefficient_α_eV_Å": 0}, "ground_state": {"method": "r²SCAN+rVV10", "program": "dft", "energy_above_hull_meV_per_atom": 43, "magnetic_order": "none"}, "notes_on_the_results": {"notes": ["Without the coupling, neither edge is a threefold level that lies clear of the other bands, so no split-off energy is given.", "The remaining notes are on the crystal's structure and ground state.", "The ground state's band edges weren't searched for again with spin–orbit coupling, so its gap with that may be too wide."]}, "run_times": {"this_property": ["r²SCAN single point (24 atoms, 20 k-points): 22 s on 4 vCPUs (AMD EPYC).", "r²SCAN single point (24 atoms, 84 k-points): 21 s on 16 vCPUs (AMD EPYC).", "r²SCAN single point with band energies, 3 runs (24 atoms, 40 k-points): from 14 s (bands at 12 k-points) to 35 s (bands at 77 k-points) on 16 vCPUs (AMD EPYC), summing to 67 s.", "r²SCAN+SOC single point with band energies (24 atoms, 32 k-points, with a search for the band edges over many further k-points): 54 s on 16 vCPUs (AMD EPYC).", "Together these used 39 vCPU-minutes."]}}